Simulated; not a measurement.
{"formula": "Pb4Zr3TiO12", "space_group": "I4mm", "property": "spin–orbit splittings at the band edges", "method": {"name": "r²SCAN with spin–orbit coupling", "program": "dft", "known_error": "In our tests on 11 semiconductors with no atom heavier than tellurium, r²SCAN's split-off energies were typically 5% under the measured ones (in Carrier and Wei, arXiv:cond-mat/0403409), while its gaps are usually too narrow, and its spin splittings have had only one test against measurement (Sakano et al., arXiv:1205.3005)."}, "notes": ["The bands, and so the gap, were made self-consistent with spin–orbit coupling, with no atom moved.", "Coordinates of k are in the reciprocal axes of the conventional cell.", "The remaining notes are on the crystal's structure and ground state.", "The gap in r²SCAN is typically 20 to 30% too narrow, by our tests.", "With spin–orbit coupling a gap in r²SCAN is usually too narrow, so it needn't be nearer the real one than the gap without."], "values": {"r²SCAN_gap_without_the_coupling_eV": 2.71, "r²SCAN_gap_with_the_coupling_eV": 2.44, "valence_top_at": "near k = (0.02, 0, 1)", "conduction_bottom_at": "near k = (0.02, 0, 1)", "valence_spin_splitting_meV": 7, "conduction_spin_splitting_meV": 12, "conduction_spin_splitting_coefficient_α_eV_Å": 0.37}, "structure": {"cell": {"a": 8.148, "c": 8.56}, "sites": [["Pb", "8c", 0.2385, 0.2385, 0], ["Zr", "2a", 0, 0, 0.2901], ["Zr", "4b", 0, 0.5, 0.2836], ["Ti", "2a", 0, 0, 0.774], ["O", "2a", 0, 0, 0.0598], ["O", "2a", 0, 0, 0.57], ["O", "4b", 0, 0.5, 0.0535], ["O", "8d", 0.2405, 0, 0.8204], ["O", "8d", 0.2511, 0, 0.3276]], "relaxed_in": "r²SCAN", "starting_structure": "an ordered model of a disordered alloy, made by putting other elements into a structure from the Materials Project or the Crystallography Open Database and relaxing it with the learned potential PET-OMat"}, "ground_state": {"method": "r²SCAN", "program": "dft", "energy_above_hull_meV_per_atom": 40, "magnetic_order": "none"}, "notes_on_the_results": {"notes": ["Without the coupling, neither edge is a threefold level that lies clear of the other bands, so no split-off energy is given.", "Spins at the valence edge: the next level's spin isn't opposed to the edge's. The edge and the nearest level with an opposed spin lie 6.8 meV apart. The edge lies 0.016 Å⁻¹ from the zone-boundary point k = (0, 0, 1), where time reversal makes them meet, and 2.4 meV higher than the band there. At that point the level is fourfold, or nearly, so no one linear coefficient describes it. In the directions that were tried, a step of 0.004 Å⁻¹ parts the two levels nearest the gap as an α of up to 0.09 eV Å would, which doesn't count.", "Spins at the conduction edge: the band's two branches lie 12 meV apart. The edge lies 0.016 Å⁻¹ from the zone-boundary point k = (0, 0, 1), where time reversal makes them meet, and 3.5 meV lower than the band there. Near that point they part by 2αk, with a linear coefficient α of 0.37 eV Å across [0 0 1] and next to nothing along it. The spins circle round the point at right angles to k, in Rashba's pattern. Their component along any one axis makes up at most 50% of their squared length, with each direction of k weighted by its splitting squared. By the same measure, Rashba's pattern makes up 100%.", "The remaining notes are on the crystal's structure and ground state.", "Another structure of this formula, one from the Materials Project in space group Pm, lies 9 meV per atom below the crystal."]}, "run_times": {"this_property": ["r²SCAN+SOC single point with band energies (20 atoms, 32 k-points, with a search for the band edges over many further k-points): 38 s on 16 vCPUs (AMD EPYC)."]}}